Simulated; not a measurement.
{"formula": "FeNiGaAl", "space_group": "Pmmm", "property": "magnetocrystalline anisotropy and orbital moments", "method": {"name": "r²SCAN with spin–orbit coupling, in the projected form, by second variation, summed by tetrahedra", "program": "dft", "known_error": "On 20 ferromagnetic metals in our tests, given their measured structures and orders, it had the measured easy direction for 16 and the anisotropy constant within a factor of two for 10, but another order can reverse its sign. r²SCAN has no unique form for spins that can tilt. On 60 random magnets with small cells, in the DFT code but with smearing, older PAW data and coarser k-meshes, the spin–orbit part in its multicollinear form, which we trust less, differed from the projected form's by a median of 21%, and had the other sign for 6. In the projected form, second variation came within 10% of self-consistent runs for 56 of the 58 of those that had both."}, "notes": ["The anisotropy is for 0 K, and includes the dipolar energy. We haven't tested the orbital moments against measurements.", "The remaining notes are on the crystal's structure and ground state.", "r²SCAN puts the magnetic metals Cr, Fe and Co too low in energy beside many of their compounds, so one that has been made can seem unstable, most of all where that element is among its competing phases.", "r²SCAN can give a metal moments that are too large, or that the real one lacks, and can choose the wrong order."], "values": {"anisotropy_constant_MJ_per_m3": 0.096, "anisotropy_energy_meV_per_magnetic_atom": 0.029, "easy_axis": "b", "hard_axis": "a", "direction_is_clear_of_the_k_point_error": true, "orbital_moments_μB": {"spins along b": {"Fe": 0.039}, "spins along c": {"Fe": 0.048}}}, "structure": {"cell": {"a": 2.914, "b": 4.061, "c": 4.078}, "sites": [["Fe", "1a", 0, 0, 0], ["Ni", "1g", 0, 0.5, 0.5], ["Ga", "1f", 0.5, 0.5, 0], ["Al", "1d", 0.5, 0, 0.5]], "relaxed_in": "r²SCAN", "starting_structure": "a calculated one from the Alexandria database"}, "ground_state": {"method": "r²SCAN", "program": "dft", "energy_above_hull_meV_per_atom": 61, "magnetic_order": "antiferromagnetic"}, "notes_on_the_results": {"notes": ["In the calculated order, spins are opposed in all of the Fe–Fe pairs at 2.91 Å and in all at 4.06 Å. The real crystal's pattern can be another.", "Spin–orbit coupling is added to the collinear state by second variation. In r²SCAN the spin moments within atomic spheres are Fe ±2.04 μB.", "The easiest direction is b. Spins along c cost 0.0290 meV per magnetic atom more, and along a, the hardest, 0.1645. The barrier between the first two is K = 0.096 MJ/m³, to within about 0.010 from the k-points and how they are summed.", "In meV per magnetic atom, the energy along c less that along b is made of +0.0308 from spin–orbit coupling in second variation with smearing, −0.0022 from removing the smearing and +0.0005 from the dipolar fields between the atoms (without a sample's shape). Half the change in each element's spin–orbit energy is Fe +0.0291, Ni +0.0110, Ga −0.0097, Al +0.0017. That splits what two elements cause together equally between them, and would add up to the first part if second order were exact.", "Orbital moments are means over a site's atoms, projected on orthogonalised (Löwdin) atomic orbitals, in second variation, and positive where parallel to the atom's spin.", "The dipolar part is summed over the spin density of the run without spin–orbit coupling. It leaves out each atom's field on itself, taking an atom to be all the points that lie nearest to it. With touching spheres as the atoms, it would be +0.0007 meV per magnetic atom, in place of +0.0005.", "In its projected form, r²SCAN sees the spin density only along the direction that is being tested, so a tilt of the spins away from that direction has no exchange field.", "The finest k-mesh has 4,096 points. The directions' energies are summed on it by tetrahedra, which have no smearing but converge more slowly with the k-mesh. The density, the spin and orbital moments and the elements' shares have a Gaussian smearing of 0.1 eV. The PAW data and the cutoff, of 561 eV, are the defaults of the DFT code."]}, "run_times": {"this_property": ["r²SCAN single point (8 atoms, 8×8×8 k-mesh, spin-polarised): 21 s on 4 vCPUs (Intel Xeon).", "NumPy and SciPy, dipolar sum over the spin density: 3 s on 4 vCPUs (Intel Xeon).", "r²SCAN single point with force-theorem magnetic anisotropy, continued from the converged state (8 atoms, 8×8×8 k-mesh, 16×16×16 k-mesh for the non-self-consistent bands, spin-polarised): 3.6 min on 4 vCPUs (Intel Xeon).", "Together these used 16 vCPU-minutes."]}}